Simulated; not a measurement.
{"formula": "Bi5O7I", "space_group": "C2/m", "property": "effective masses", "method": {"name": "r²SCAN+rVV10 without spin–orbit coupling or phonons, as the bare bands' conductivity masses, averaged over each edge's carriers at 300 K", "program": "The DFT code and BoltzTraP2 26.3.1", "known_error": "Without spin–orbit coupling, masses in compounds of Tl, Pb, Bi, Po or At can be far off, and in our tests on two lead chalcogenides were about four times the measured ones or more."}, "notes": ["The layers lie in the ab plane.", "A carrier's mass is the harmonic mean over directions.", "The distance to the next band is the least at one k-point, among the states within 0.1 eV of the edge.", "Spin–orbit coupling on its heavy atoms can change the masses markedly.", "Coordinates of k are in the reciprocal axes of the conventional cell.", "The remaining notes are on the crystal's structure and ground state.", "Without spin–orbit coupling, a wide gap in r²SCAN+rVV10 of an oxide of Bi is typically within about 10% of the measured edge of absorption.", "With spin–orbit coupling a gap in r²SCAN+rVV10 is usually too narrow, so it needn't be nearer the real one than the gap without."], "caution": "Some of these results are doubtful; see the notes after them.", "structure": {"cell": {"a": 18.27, "b": 4.237, "c": 13.215, "beta": 107.83}, "sites": [["Bi", "4i", 0.0271, 0, 0.3598], ["Bi", "4i", 0.0986, 0, 0.1237], ["Bi", "4i", 0.2433, 0, 0.8707], ["Bi", "4i", 0.2952, 0, 0.6334], ["Bi", "4i", 0.3793, 0, 0.4125], ["O", "4i", 0.0914, 0, 0.5222], ["O", "4i", 0.1217, 0, 0.2939], ["O", "4i", 0.1991, 0, 0.7067], ["O", "4i", 0.2135, 0, 0.1205], ["O", "4i", 0.2714, 0, 0.4373], ["O", "4i", 0.3549, 0, 0.8349], ["O", "4i", 0.4352, 0, 0.5907], ["I", "4i", 0.4243, 0, 0.1233]], "relaxed_in": "r²SCAN+rVV10", "starting_structure": "a calculated one from the Materials Project"}, "values": {"electron_mass_mₑ": 1.1, "electron_masses_by_direction_mₑ": {"along b": 0.86, "at 9° from c": 1.1, "at 9° from the normal to the bc plane": 1.5}, "electron_mass_within_layers_mₑ": 1.1, "electron_density_of_states_mass_mₑ": 1.2, "effective_density_of_conduction_states_at_300_K_per_cm3": 3.5e+19, "conduction_bottom_at": "Γ", "distance_to_the_next_conduction_band_eV": 0.19, "hole_mass_mₑ": 1.7, "hole_masses_by_direction_mₑ": {"along b": 0.62, "at 3° from c": 10, "at 3° from the normal to the bc plane": 33}, "hole_mass_within_layers_mₑ": 1.2, "hole_density_of_states_mass_mₑ": 6.7, "effective_density_of_valence_states_at_300_K_per_cm3": 4.4e+20, "valence_top_at": "near k = (0, 0.39, 0)", "distance_to_the_next_valence_band_eV": 0.05}, "ground_state": {"method": "r²SCAN+rVV10", "program": "dft", "energy_above_hull_meV_per_atom": 12, "magnetic_order": "none"}, "notes_on_the_results": {"notes": ["With spin–orbit coupling the conduction bottom is at a point near k = (1, 0.33, 0), so the electrons' masses may differ from these.", "The remaining notes are on the crystal's structure and ground state.", "The crystal lies 12 meV per atom above another structure of this formula, a measured one (COD 8104133) in space group Ibca.", "The ground state's band edges weren't searched for again with spin–orbit coupling, so its gap with that may be too wide."]}, "run_times": {"this_property": ["r²SCAN+rVV10 single point with band energies, 5 runs (26 atoms, 24 k-points): from 14 s (bands at 36 k-points) to 74 s (bands at 320 k-points) on 16 vCPUs (AMD EPYC), summing to 3.9 min.", "r²SCAN+rVV10 single point with band energies (26 atoms, 24 k-points, bands at 1 k-point): 19 s on 4 vCPUs (AMD EPYC).", "BoltzTraP2, band interpolation and Boltzmann transport (26 atoms, 10 bands, 526 irreducible k-points): 5 s on 4 vCPUs (Intel Xeon).", "Together these used 65 vCPU-minutes."]}}